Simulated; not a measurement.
{"formula": "Ti2CS", "space_group": "P6_3/mmc", "property": "sound speeds, the Debye temperature, and rough estimates of the thermal conductivity", "method": {"name": "Christoffel's equation for sound, starting from the crystal as relaxed in r²SCAN", "program": "VASP 6.6.1", "run_in": "r²SCAN", "by_quantity": ["Debye temperature, longitudinal speed of sound, transverse speed of sound: r²SCAN, from the elastic constants"], "in_general": "The elastic constants, from strained cells in the ground state's own method, give the speeds and the Debye temperature. Cahill's model gives the conductivity of a glass, and Slack's formula a rough one for the crystal, with no scattering calculated and the anharmonicity guessed from Poisson's ratio. In our test on 51 measured crystals, with r²SCAN's elastic constants, Slack's was typically off by a factor of 2.6, either way. The ground state's own program gives the stresses. Our own scripts fit the elastic constants to them, and apply the published formulas."}, "values": {"longitudinal_sound_speed_of_a_polycrystal_in_km/s": 9.0, "shear_sound_speed_of_a_polycrystal_in_km/s": 5.49, "Debye_mean_of_the_sound_speeds_in_km/s": 6.06, "highest_sound_speed_in_any_direction_in_km/s": 9.27, "lowest_sound_speed_in_any_direction_in_km/s": 5.18, "acoustic_impedance_of_a_polycrystal_in_MRayl": 41.9, "Debye_temperature_from_the_elastic_constants_in_K": 778, "least_lattice_thermal_conductivity_at_300_K_by_Cahill's_model_in_W/(m_K)": 1.47, "lattice_thermal_conductivity_at_300_K_by_Slack's_formula_in_W/(m_K)": null}, "structure": {"cell": {"a": 3.204, "c": 11.216}, "sites": [["Ti", "4f", "1/3", "2/3", 0.599], ["C", "2a", 0, 0, 0], ["S", "2c", "1/3", "2/3", 0.25]], "relaxed_in": "r²SCAN", "starting_structure": "a measured one from the Crystallography Open Database"}, "notes_on_the_results": {"notes": ["Sound, from the elastic constants by VASP's r²SCAN: in a polycrystal 9.00 km/s lengthwise and 5.49 in shear, from a bulk modulus of 190 GPa, a shear modulus of 141 GPa and a density of 4.66 g/cm³. Its acoustic impedance is 41.9 MRayl.", "The three waves' speeds in km/s are 8.69, 5.92 and 5.18 along a; 9.04, 5.92 and 5.92 along c. Over all directions they range from 5.18 to 9.27.", "Debye temperature: 778 K, from a mean speed of 6.06 km/s, which is over the single crystal's directions and weights the slowest waves most.", "Cahill's model gives 1.47 W/(m K) at 300 K for the conductivity that its lattice would have as a glass, which is roughly the least that it could have.", "In r²SCAN it is a metal, whose electrons carry and scatter heat, so Slack's estimate is left out."]}, "run_times": {"this_calculation": ["The learned potential PET-OMat, finite-difference Hessian to precondition DFT's relaxation, 4 runs (8 atoms): 9 to 10 s each on 4 vCPUs (AMD EPYC), summing to 39 s.", "VASP, r²SCAN relaxation in a fixed cell for the elastic constants, 2 runs (8 atoms, 2,646 k-points, 3 steps): 5.8 to 9.5 min each on 16 vCPUs (AMD EPYC).", "VASP, r²SCAN relaxation in a fixed cell for the elastic constants, 2 runs (8 atoms, 2,646 k-points, 3 steps): 25 min each on 32 vCPUs (AMD EPYC).", "Together these used 31 vCPU-hours."]}}